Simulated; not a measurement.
{"property": "XPS core-level shifts at a defect", "host": "bulk 2H-MoS₂", "formula": "MoS2", "space_group": "P6_3/mmc", "defect": "F on a site of S next to Ti on a site of Mo", "symbol": "F_S–Ti_Mo(-1)", "charge": -1, "series": ["Core-level shifts of F in bulk 2H-MoS₂", "Core-level shifts of Ti in bulk 2H-MoS₂", "Core-level shifts of the host's atoms around a guest on a site of S next to Ti on a site of Mo in bulk 2H-MoS₂"], "method": "Every value is calculated by DFT, and not measured, in the plane-wave PAW program VASP 6.6.1. The cell has 120 sites, on the measured lattice (Physical Review B 65, 0921051, 2002), with one mean-value k-point, a cutoff of 410 eV and the PAW files F, Mo_sv, S_GW and Ti_sv. The start is the lowest state of this charge in an earlier search of many sites, shapes and spins, in r²SCAN and HSE06. Its relaxation is in the meta-GGA r²SCAN, as a closed shell. That state's bonds, charges and core levels are used to choose at most three atoms, within 5.5 Å of the defect. On that structure, r²SCAN, the screened hybrid HSE06 and the GGA PBEsol give each one's binding energy as the difference of two total energies (ΔSCF), without and with a whole core hole. Its electron leaves the cell, the valence electrons relax, and the atoms and the other core electrons are held. The hole has no spin, and there is no spin–orbit coupling. Such an energy holds a constant of the PAW file, so only its shift is given, from a reference in the same supercell. Our own code aligns each cell with the perfect one by its far atoms' core levels, and takes out the potential of a charged defect's images, as Kumagai and Oba's point charges (Phys. Rev. B 89, 195205) in the crystal's calculated static permittivity. Bader charges are from critic2, with the smooth valence density summed in the whole density's basins, so they can differ from all-electron ones. The warm-ups start from neutral atoms' density, which in a charged cell draws a harmless warning from VASP's mixer (BRMIX).", "definitions": "A positive shift is to a higher binding energy. It's that between two peaks of one sample, with one Fermi level, in the limit of few defects. A defect that moves the Fermi level also moves all the peaks together, which isn't counted. A charged defect's own potential is counted, with no screening by free carriers or by a nearby defect of the other sign. The initial-state part is from the Kohn–Sham core level in the ground state, and the screening part is the rest, which is negative where the electrons screen the hole better than at the reference. The final state is the one that an SCF with a closed shell reached, and there are no satellites, widths or intensities. Few atoms lie beside a dilute defect, so a shift doesn't show that its peak could be seen. A small v is a vacancy.", "lab_check": "This method missed its lab check, whose mark was a mean miss of 25%. On 36 shifts of a host's atom with one or two known bonds changed, r²SCAN's mean miss was 0.63 eV, or 56% of the measured shifts' mean size (59% in HSE06 and 52% in PBEsol). Of the 34 that were measured at 0.3 eV or more, it gave 33 the right sign and 1 almost no shift, but it gave the smaller shift of Si–H in silicon the wrong sign. All are lines of O, C, Si, Ge or As, so no metal's line was checked, and none was measured at a lone defect in a bulk crystal. They are of the same bond at a surface, at an interface or in a film, where its strain, screening and charge differ. Our shift was too large in 13 of the 14 where our defect was charged (mostly O–H), and too small in 15 of the 22 where it was neutral. On 6 shifts between two forms of a guest, mostly in heavily doped or implanted samples, r²SCAN's mean miss was 2.55 eV (89%), with every sign right. Most of that miss is from two shifts in SiO₂ between forms of opposite charge, which it made about 2.5 times too large.", "known_error": "In our tests in r²SCAN, a cell about twice as large moved 35 shifts at 16 charged defects by a mean 0.02 eV (1.5% of their mean size) and at most 0.08, and 12 shifts at 6 neutral ones by a mean 0.04 eV (6%) and at most 0.15, at a deep defect in silicon. A cutoff of 600 eV with harder PAW files for the light elements moved 20 shifts by a mean 0.01 eV (0.7%). Like atoms' core levels in the perfect cells differ by up to 0.04 eV, and mostly by under 0.01, so a shift of under 0.1 eV means little. Searching 61 defects again, with three times the random moves, found a lower state at 7 of their 183 stable charges (4%).", "notes": ["In our tests on a few gas molecules, the frozen core of this PAW file for S made S 2p shifts about 6% larger than all-electron ΔSCF's in PySCF."], "lines": [{"line": "F 1s", "atom": "F1", "which": "the defect's own F", "neighbours_in_r²SCAN": "1 Ti at 2.17 Å, 2 Mo at 2.20 Å and 1 S at 2.77 Å", "Bader_charge_in_r²SCAN_e": -0.73, "against": "the line of F_S(-1) in the same crystal", "shift_eV": {"r²SCAN": 1.58, "HSE06": 1.63, "PBEsol": 1.55}, "agreement_between_methods": "The three methods agree on the sign. They span 0.08 eV, or 5% of their mean size.", "parts_in_r²SCAN_eV": {"initial_state": 1.3, "screening": 0.28}, "alignment_and_images_included_in_r²SCAN_eV": -0.05, "reference_sites_in_r²SCAN": [{"neighbours": "2 Mo at 2.16 Å and 2 S at 2.80 Å", "Bader_charge_e": -0.73}]}, {"line": "Ti 2p", "atom": "Ti2", "which": "the defect's own Ti", "neighbours_in_r²SCAN": "1 F at 2.17 Å and 5 S at 2.39 to 2.40 Å", "Bader_charge_in_r²SCAN_e": 1.65, "against": "the line of Ti_Mo(-2) in the same crystal", "shift_eV": {"r²SCAN": 0.73, "HSE06": 0.74, "PBEsol": 0.71}, "agreement_between_methods": "The three methods agree on the sign. They span 0.03 eV, or 4% of their mean size.", "parts_in_r²SCAN_eV": {"initial_state": 0.79, "screening": -0.06}, "alignment_and_images_included_in_r²SCAN_eV": 0.2, "reference_sites_in_r²SCAN": [{"neighbours": "6 S at 2.40 Å", "Bader_charge_e": 1.6}]}, {"line": "S 2p", "atom": "S8", "which": "the S whose bonds the defect changes most, or one of several such, which is on or near a site of its own, 2.4 Å from the nearest part of the defect", "neighbours_in_r²SCAN": "1 Ti at 2.39 Å and 2 Mo at 2.41 to 2.42 Å", "Bader_charge_in_r²SCAN_e": -0.74, "against": "the line of S in the perfect crystal", "shift_eV": {"r²SCAN": -0.91, "HSE06": -0.94, "PBEsol": -0.88}, "agreement_between_methods": "The three methods agree on the sign. They span 0.06 eV, or 7% of their mean size.", "parts_in_r²SCAN_eV": {"initial_state": -0.94, "screening": 0.03}, "alignment_and_images_included_in_r²SCAN_eV": -0.35, "reference_sites_in_r²SCAN": [{"neighbours": "3 Mo at 2.40 Å", "Bader_charge_e": -0.63}]}], "structure_in_r²SCAN": {"shape": "One F lies 0.37 Å from a 3-fold site of S, with 1 Ti at 2.17 Å, 2 Mo at 2.20 Å and 1 S at 2.77 Å. One Ti lies on a 6-fold site of Mo, with 1 F at 2.17 Å and 5 S at 2.39 to 2.40 Å. Those two atoms are 2.17 Å apart.", "largest_force_eV_per_Å": 0.02, "triplet_above_the_closed_shell_at_this_structure_and_k_point_eV": 1.15, "nearest_and_most_shifted_atoms": {"columns": "atom, x, y and z (Å from the defect's middle), Bader charge (e), and initial-state shift (eV; F 1s, Mo 3d, S 2p and Ti 2p) from its own site in the perfect crystal, or for one of the defect's own atoms from its reference", "rows": ["F1 0.001 0.902 -0.606 -0.73 +1.30", "Ti2 0.000 -0.901 0.606 +1.65 +0.79", "Mo3 -1.576 1.841 0.610 +1.28 -0.23", "Mo4 1.579 1.842 0.609 +1.28 -0.23", "S5 -1.578 -1.827 2.139 -0.73 -0.91", "S6 1.581 -1.826 2.138 -0.73 -0.91", "S7 -1.570 -1.792 -0.962 -0.74 -0.94", "S8 1.572 -1.790 -0.963 -0.74 -0.94", "S9 0.002 0.920 2.162 -0.73 -0.87", "S10 -3.134 0.925 -0.967 -0.65 -0.36", "S11 3.136 0.926 -0.967 -0.65 -0.36", "S12 -1.567 3.635 -0.975 -0.65 -0.29", "Mo13 -3.174 -0.891 0.589 +1.23 -0.54", "S14 1.570 3.636 -0.975 -0.65 -0.29", "Mo15 3.177 -0.890 0.589 +1.24 -0.53", "Mo16 -1.590 -3.658 0.574 +1.24 -0.58", "Mo17 1.592 -3.657 0.572 +1.24 -0.58"]}, "references": {"F_S(-1)": "One F lies 0.46 Å from a 3-fold site of S, with 2 Mo at 2.16 Å and 2 S at 2.80 Å.", "Ti_Mo(-2)": "One Ti lies on a 6-fold site of Mo, with 6 S at 2.40 Å."}, "primitive_cell_Å": ["3.1690 0.0000 0.0000", "-1.5845 2.7444 0.0000", "0.0000 0.0000 12.3240"], "supercell_matrix": [[4, 0, 0], [0, -1, -1], [3, 5, 0]], "nearest_image_Å": 12.7}, "run_times": ["r²SCAN relaxation in VASP, with core levels and a triplet's single point, 3 runs (120 atoms): 610 to 773 s each on 16 vCPUs (Intel Xeon).", "r²SCAN relaxation of the perfect cell in VASP, with core levels (120 atoms): 295 s on 16 vCPUs (AMD EPYC).", "r²SCAN single point in VASP, and its Bader charges in critic2, 4 runs (120 atoms): 220 to 639 s each on 16 vCPUs (AMD EPYC).", "r²SCAN single points without a core hole and with each, in VASP, from a semilocal warm-up, 4 runs (120 atoms): 536 to 3,501 s each on 16 vCPUs (AMD EPYC, Intel Xeon).", "HSE06 single point without a core hole, in VASP, from a semilocal warm-up, 4 runs (120 atoms): 966 to 1,581 s each on 16 vCPUs (AMD EPYC, Intel Xeon).", "HSE06 single point with a core hole, in VASP, from a semilocal warm-up, 6 runs (120 atoms): 1,132 to 15,059 s each on 16 vCPUs (AMD EPYC, Intel Xeon).", "PBEsol single points without a core hole and with each, in VASP, from a semilocal warm-up, 4 runs (120 atoms): 191 to 1,880 s each on 16 vCPUs (AMD EPYC, Intel Xeon).", "PBEsol single point without a core hole, in VASP, from a semilocal warm-up (120 atoms): 118 s on 16 vCPUs (AMD EPYC)."]}